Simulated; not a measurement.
{"formula": "Tl2UPuBr8", "space_group": "P2/m", "property": "magnetic ground state among collinear orders", "method": {"name": "r²SCAN+U (U = 1 eV on uranium and 1 eV on Pu)", "program": "dft", "known_error": "Our tests don't give its error for the magnetic order of a compound of Np or Pu, and it can choose the wrong order, or give one to a crystal that really has none."}, "notes": ["The moments are spins alone, and a site's is that within a sphere whose radius is about 0.4 of its atom's shortest bond.", "The values with spin–orbit coupling rest on a further run, with no atom moved and the spins started along c. All the others leave it out. A small change in an actinide's spin doesn't show that the coupling matters little.", "The moments on uranium and plutonium are the spins alone, without the orbital moment, which opposes the spin and is usually as large or larger. The real moments on uranium and plutonium, and their order, may be quite different, or they may vanish. With five 5f electrons plutonium's real moment is about 1 μB at most, and with six it is zero, so a larger spin here doesn't mean a larger real moment.", "In our tests on UO₂, CeO₂ and CeF₃, the gap in r²SCAN+U was about 1 to 3 eV too narrow (against the measured gaps in Chen and Kaltsoyannis, J. Phys. Chem. C 126, 11426, 2022; Lukens et al., Chemical Science, 2023; and Itoh et al., Journal of Luminescence, 2009)."], "caution": "Some of these results are doubtful; see the notes after them.", "values": {"magnetic_order": "antiferromagnetic", "kind_of_order_is_decided_in_this_method": true, "net_moment_μB_per_formula_unit": 0.0, "site_moments_μB": {"U": [2.76, -2.76], "Pu": [4.8, -4.8]}, "with_spin_orbit": {"sizes_of_spin_moments_μB": {"U": 2.65, "Pu": 4.63}}, "without_it_on_the_same_k_points": {"sizes_of_spin_moments_μB": {"U": 2.76, "Pu": 4.8}}, "list_of_orders": [{"order": "the ground state's order (spins opposed in none of the Pu–U pairs at 4.49 Å, all of the U–U pairs at 7.03 Å and all at 7.59 Å)", "energy_meV_per_magnetic_atom": -3.5}, {"order": "spins opposed in none of the Pu–U pairs at 4.49 Å, all of the U–U pairs at 7.03 Å and none at 7.59 Å", "energy_meV_per_magnetic_atom": -3.4}, {"order": "spins opposed in none of the Pu–U pairs at 4.49 Å, none of the U–U pairs at 7.03 Å and all at 7.59 Å", "energy_meV_per_magnetic_atom": -3.4}, {"order": "spins opposed in all of the Pu–U pairs at 4.49 Å, none of the U–U pairs at 7.03 Å and all at 7.59 Å", "energy_meV_per_magnetic_atom": -0.5}, {"order": "Pu opposed to U (spins opposed in all of the Pu–U pairs at 4.49 Å, none of the U–U pairs at 7.03 Å and none at 7.59 Å)", "energy_meV_per_magnetic_atom": 0}]}, "structure": {"cell": {"a": 7.031, "b": 8.977, "c": 7.588, "beta": 91.71}, "sites": [["Tl", "2i", 0, 0.252, 0], ["U", "1g", 0.5, 0, 0.5], ["Pu", "1h", 0.5, 0.5, 0.5], ["Br", "2m", 0.2781, 0, 0.1768], ["Br", "2n", 0.2837, 0.5, 0.181], ["Br", "4o", 0.2677, 0.2517, 0.6294]], "relaxed_in": "r²SCAN+U (U = 1 eV on uranium and 1 eV on Pu)", "starting_structure": "a calculated one from the Alexandria database"}, "ground_state": {"method": "r²SCAN+U", "program": "dft", "energy_above_hull_meV_per_atom": 72}, "notes_on_the_results": {"notes": ["By their coarse meshes of k-points, the list's energies can be several meV off.", "Spins are parallel out to 4.49 Å, and opposed in all of the Pu–Pu pairs at 7.03 Å and in all of the U–U pairs at 7.03 Å. The spins form alternating (1 0 −1) layers, 5.2 Å apart.", "This is the lowest state found from 12 collinear starts. The list's distances and energies, per U or Pu atom, are from rougher runs with fewer k-points, on the structure relaxed from parallel spins. With the two compared states relaxed and with the full k-points, this state lies 3.1 meV per U or Pu atom below the state that parallel spins led to. Some spins of a parallel start turned over by themselves, so there is no relaxed parallel state to compare with. The list leaves out further states, from −1.9 up.", "The electrons with a U may settle in several states, and this is the lowest that a search found in this cell."]}}